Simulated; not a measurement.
{"formula": "BaSr2Ca2F10", "space_group": "I4/mmm", "property": "relaxed structure and formation energy", "method": {"name": "r²SCAN", "program": "dft", "known_error": "On oxides and halides in our tests, it missed measured formation enthalpies by 0.07 eV per atom and volumes by 1% on average. Its competing phases and elements may have used any of our builds. Put on one zero, their energies agreed within 0.13 meV per atom in nine of ten, but about one magnetic run in fifty ended in another state."}, "notes": ["A learned potential took the relaxation's first steps, and DFT finished it. No distortion of lower symmetry was looked for, except any that an order of spins or orbitals brings, so the crystal may be unstable against one.", "The hull is built from a list of measured and predicted phases of these elements, in the same method. Most of those were relaxed by a learned potential and then loosely by DFT, which in a few left the potential's cell as it was.", "A label such as F1 counts that element's sites, in the structure's order.", "The formation energy is relative to bcc Ba, fcc Sr (ferromagnetic in r²SCAN, unlike the real metal; the moments lower that metal by about 8 meV per Sr atom), fcc Ca and F₂ molecules.", "Our list of phases has no other structure of this formula, so none was compared.", "The gap of a halide in r²SCAN is typically 25 to 35% too narrow, by our tests."], "structure": {"cell": {"a": 4.029, "c": 29.048}, "sites": [["Ba", "2a", 0, 0, 0], ["Sr", "4e", 0, 0, 0.3918], ["Ca", "4e", 0, 0, 0.2044], ["F", "4d", 0, 0.5, 0.25], ["F", "8g", 0, 0.5, 0.0576], ["F", "8g", 0, 0.5, 0.1585]], "relaxed_in": "r²SCAN", "before_relaxation": {"source": "a calculated one, made by putting other elements into a structure from the Materials Project or the Crystallography Open Database and relaxing it with the learned potential PET-OMat", "space_group": "I4/mmm", "cell": {"a": 4.1, "c": 29.285}, "sites": [["Ba", "2a", 0, 0, 0], ["Sr", "4e", 0, 0, 0.3922], ["Ca", "4e", 0, 0, 0.2041], ["F", "4d", 0, 0.5, 0.25], ["F", "8g", 0, 0.5, 0.0574], ["F", "8g", 0, 0.5, 0.158]]}}, "values": {"formation_energy_eV_per_atom": -4.198, "energy_above_hull_meV_per_atom": 32, "cohesive_energy_eV_per_atom": 5.44, "band_gap_eV": 7.18, "gap_is_direct": false, "least_direct_gap_eV": 7.23, "density_g_per_cm3": 4.1, "volume_Å3_per_atom": 15.72, "magnetic_order": "none", "dimensions_of_bonding": 3, "is_polar": false, "nearest_neighbours_Å": {"Ca–F": 2.41, "Sr–F": 2.49, "Ba–F": 2.62}, "neighbours": {"Ba": "8 F at 2.62 Å [BaF₈ cube]", "Sr": "8 F at 2.49 Å [SrF₈ cube]", "Ca": "8 F (4 at 2.41 and 4 at 2.42 Å) [CaF₈ cube]", "F1": "4 Ca at 2.41 Å", "F2": "2 Sr at 2.49 Å and 2 Ba at 2.62 Å", "F3": "2 Ca at 2.42 Å and 2 Sr at 2.49 Å"}, "shortest_distances_of_other_pairs_Å": {"Ca–Ca": 3.89, "Sr–Ca": 3.99}, "lowest_mixture_of_other_formulas": [{"formula": "CaF2", "space_group": "Fm-3m", "share_of_atoms": 0.4, "formation_energy_eV_per_atom": -4.245, "structure_is_from": "the Materials Project"}, {"formula": "SrF2", "space_group": "Fm-3m", "share_of_atoms": 0.4, "formation_energy_eV_per_atom": -4.24, "structure_is_from": "the Materials Project"}, {"formula": "BaF2", "space_group": "Fm-3m", "share_of_atoms": 0.2, "formation_energy_eV_per_atom": -4.183, "structure_is_from": "the Materials Project"}], "energy_above_that_mixture_meV_per_atom": 32}, "notes_on_the_results": {"notes": ["Through its 8 F, Ba shares edges with 4 Ba and 8 Sr. Through its 8 F, Sr shares edges with 4 Ba, 4 Sr and 4 Ca. Through its 8 F, Ca shares edges with 4 Sr and 8 Ca.", "No moments survive from a start with parallel spins.", "The band gap is indirect, from the zone-boundary point k = (0, 0, 1) to Γ. At their nearest, the two edges' k-points lie 0.22 Å⁻¹ apart. The least direct gap lies at the zone-boundary point k = (0, 0, 1). Here k is in the reciprocal axes of the conventional cell."]}, "run_times": {"relaxation_and_ground_state": ["The learned potential PET-MAD, first guess at the structure, which DFT may not use (15 atoms): 12 s on 4 vCPUs (Intel Xeon).", "r²SCAN single point, 2 runs (15 atoms): 13 s (243 k-points) and 28 s (49 k-points, spin-polarised) on 4 vCPUs.", "r²SCAN relaxation (15 atoms, 49 k-points, 5 steps): 32 s on 4 vCPUs (Intel Xeon).", "r²SCAN single point with band energies, 2 runs (15 atoms, 49 k-points): 18 s (bands at 34 k-points) and 22 s (bands at 6 k-points) on 4 vCPUs.", "Together these used 8.3 vCPU-minutes."]}}